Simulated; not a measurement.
{"material": "Si₀.₁₈₇₅Ge₀.₈₁₂₅/Ge on Si(001)", "family": "junctions of silicon, germanium and tin", "design": {"substrate": "Si", "face": "001", "first": "Si0.1875Ge0.8125", "second": "Ge"}, "junction": "Si₀.₁₈₇₅Ge₀.₈₁₂₅/Ge on Si(001)", "substrate": "Si", "face": "001", "method": "VASP. Each layer is strained to the substrate's lattice and relaxed in r²SCAN+rVV10. Its band edges are HSE06's, plus the shift that spin–orbit coupling gives the valence edge in r²SCAN. A superlattice of the two, relaxed in r²SCAN, lines them up. An alloy's conduction edge is the centre of its lowest unfolded valley. Its valence edge comes from the centre of its cell's three top levels, split again by the standard three-band formula, with its parents' calculated splitting under this strain and the cell's own strength of spin–orbit coupling.", "check_against_measurements": {"summary": "Against 19 measured junctions on (001), the barrier for holes missed by 0.10 eV on average, which passed narrowly. Most were measured by only one laboratory each, 17 have pure silicon as one side, and only three differ in tin, by up to 10%. The four barriers for electrons all join silicon to alloys with at most 35% germanium, so those in germanium-rich or tin alloys are unchecked, as are junctions of germanium with its tin alloys, the (110) face and the gaps.", "properties": {"barrier for holes": {"bar": "met", "least_change_taken_as_resolved": "0.2 eV"}, "barrier for electrons": {"bar": "missed, with only four measured junctions against the six needed, though those were 0.05 eV off on average", "least_change_taken_as_resolved": "0.2 eV"}}}, "limits": "The atoms are at rest and the interfaces abrupt. Each layer is taken as coherent and uniform, whether or not it could be grown so. This method's gaps are mostly too small, by up to about 0.3 eV in cubic III–V compounds, 0.5 in cubic II–VI ones and 0.9 in ZnO, so it can close a narrow gap that is really open. Against the centre of the top levels in cells of 256 atoms, in r²SCAN without spin–orbit coupling, an alloy's valence edge was mostly within 0.04 eV, but up to 0.12 too low in alloys of very unlike anions, whose highest, partly localised level lay up to 0.18 above it. The small cell also mixes the valleys, so the conduction edge can lie 0.3 eV above the cell's lowest level, and is then uncertain by about 0.1.", "definition": "A barrier is the step in energy that a carrier meets in passing from the first layer into the second, as the mean of the superlattice's two interfaces. For electrons it is the second layer's conduction edge less the first's, and for holes the first layer's valence edge less the second's.", "barriers_eV": {"HSE06": {"electrons": 0.094, "holes": -0.194}, "HSE06 with spin–orbit coupling": {"electrons": 0.094, "holes": -0.209}}, "alignment_as_calculated": "of type II, with electrons in the first layer and holes in the second, whose edges lie 0.36 eV apart, though its smaller barrier is near enough to zero for the method's error to change the type", "first_layer": {"material": "Si0.1875Ge0.8125", "cell": "one special quasirandom structure of 32 atoms", "unstrained_a_by_Vegards_law_A": 5.609, "mean_strain_in_plane_percent": -3.16, "strain_along_growth_axis_percent": 2.18, "mean_tensile_stress_in_plane_GPa": -5.2, "mean_bond_lengths_A": {"Ge–Ge": 2.41, "Si–Ge": 2.373, "Si–Si": 2.335}, "band_gap_eV": {"HSE06": 0.654, "HSE06 with spin–orbit coupling": 0.571}, "HSE06_valleys_above_conduction_edge_eV": {"Δ": [0.0, 0.0, 0.49], "X": [0.15, 0.15, 0.58], "L": [0.29, 0.31, 0.31, 0.3], "Γ": [1.08]}, "splitting_of_top_two_valence_bands_from_its_parents_under_this_strain_eV": 0.134, "small_cells_own_highest_level_above_the_valence_edge_eV": 0.002, "structure_before_relaxing": {"cell_A": [[7.682, 0.0, 0.0], [0.0, 7.682, 0.0], [0.0, 0.0, 11.561]], "symbols": ["Ge", "Ge", "Si", "Ge", "Si", "Ge", "Ge", "Ge", "Ge", "Ge", "Ge", "Ge", "Si", "Ge", "Ge", "Ge", "Ge", "Si", "Ge", "Ge", "Ge", "Ge", "Ge", "Ge", "Ge", "Ge", "Si", "Ge", "Ge", "Si", "Ge", "Ge"], "positions_A": [[0.0, 0.0, 0.723], [1.92, 0.0, 2.168], [1.92, 1.92, 3.613], [0.0, 1.92, 5.058], [0.0, 0.0, 6.503], [1.92, 0.0, 7.948], [1.92, 1.92, 9.394], [0.0, 1.92, 10.839], [0.0, 3.841, 0.723], [1.92, 3.841, 2.168], [1.92, 5.762, 3.613], [0.0, 5.762, 5.058], [0.0, 3.841, 6.503], [1.92, 3.841, 7.948], [1.92, 5.762, 9.394], [0.0, 5.762, 10.839], [3.841, 0.0, 0.723], [5.762, 0.0, 2.168], [5.762, 1.92, 3.613], [3.841, 1.92, 5.058], [3.841, 0.0, 6.503], [5.762, 0.0, 7.948], [5.762, 1.92, 9.394], [3.841, 1.92, 10.839], [3.841, 3.841, 0.723], [5.762, 3.841, 2.168], [5.762, 5.762, 3.613], [3.841, 5.762, 5.058], [3.841, 3.841, 6.503], [5.762, 3.841, 7.948], [5.762, 5.762, 9.394], [3.841, 5.762, 10.839]]}, "structure_after_relaxing": {"cell_A": [[7.682, 0.0, 0.0], [0.0, 7.682, 0.0], [0.0, 0.0, 11.462]], "symbols": ["Ge", "Ge", "Si", "Ge", "Si", "Ge", "Ge", "Ge", "Ge", "Ge", "Ge", "Ge", "Si", "Ge", "Ge", "Ge", "Ge", "Si", "Ge", "Ge", "Ge", "Ge", "Ge", "Ge", "Ge", "Ge", "Si", "Ge", "Ge", "Si", "Ge", "Ge"], "positions_A": [[-0.03, -0.001, 0.745], [1.916, 0.026, 2.178], [1.909, 1.925, 3.601], [0.017, 1.922, 5.039], [-0.002, 0.0, 6.434], [1.893, -0.004, 7.85], [1.914, 1.916, 9.308], [-0.012, 1.918, 10.751], [-0.0, 3.841, 0.726], [1.915, 3.814, 2.177], [1.911, 5.757, 3.601], [-0.035, 5.761, 5.039], [-0.028, 3.841, 6.452], [1.895, 3.845, 7.852], [1.914, 5.766, 9.307], [-0.004, 5.763, 10.75], [3.872, -0.001, 0.748], [5.767, -0.025, 2.178], [5.771, 1.895, 3.572], [3.822, 1.922, 4.99], [3.841, 0.001, 6.434], [5.788, 0.004, 7.852], [5.768, 1.946, 9.279], [3.854, 1.918, 10.742], [3.841, 3.841, 0.728], [5.766, 3.867, 2.177], [5.772, 5.786, 3.574], [3.876, 5.761, 4.991], [3.872, 3.841, 6.451], [5.787, 3.837, 7.853], [5.768, 5.736, 9.278], [3.845, 5.763, 10.741]]}}, "second_layer": {"material": "Ge", "cell": "four atoms", "unstrained_a_by_Vegards_law_A": 5.65, "mean_strain_in_plane_percent": -3.86, "strain_along_growth_axis_percent": 2.84, "mean_tensile_stress_in_plane_GPa": -6.5, "mean_bond_lengths_A": {"Ge–Ge": 2.408}, "band_gap_eV": {"HSE06": 0.553, "HSE06 with spin–orbit coupling": 0.455}, "HSE06_valleys_above_conduction_edge_eV": {"Δ": [-0.0, -0.0, 0.68], "L": [0.13, 0.13, 0.13, 0.13], "X": [0.23, 0.23, 0.83], "Γ": [0.62]}, "r2SCAN_splitting_of_top_two_valence_bands_eV": 0.162, "structure_before_relaxing": {"cell_A": [[3.841, 0.0, 0.0], [0.0, 3.841, 0.0], [0.0, 0.0, 5.863]], "symbols": ["Ge", "Ge", "Ge", "Ge"], "positions_A": [[0.0, 0.0, 0.733], [1.92, 0.0, 2.199], [1.92, 1.92, 3.664], [0.0, 1.92, 5.13]]}, "structure_after_relaxing": {"cell_A": [[3.841, 0.0, 0.0], [0.0, 3.841, 0.0], [0.0, 0.0, 5.81]], "symbols": ["Ge", "Ge", "Ge", "Ge"], "positions_A": [[0.0, -0.0, 0.726], [1.92, 0.0, 2.179], [1.92, 1.92, 3.632], [-0.0, 1.92, 5.084]]}}, "superlattice_before_relaxing": {"cell_A": [[7.682, 0.0, 0.0], [0.0, 7.682, 0.0], [0.0, 0.0, 34.625]], "symbols": ["Ge", "Ge", "Si", "Ge", "Si", "Ge", "Ge", "Ge", "Ge", "Ge", "Ge", "Ge", "Si", "Ge", "Ge", "Ge", "Ge", "Si", "Ge", "Ge", "Ge", "Ge", "Ge", "Ge", "Ge", "Ge", "Si", "Ge", "Ge", "Si", "Ge", "Ge", "Ge", "Ge", "Si", "Ge", "Ge", "Ge", "Ge", "Ge", "Ge", "Si", "Ge", "Ge", "Ge", "Ge", "Si", "Ge", "Ge", "Ge", "Ge", "Ge", "Ge", "Ge", "Ge", "Ge", "Ge", "Ge", "Ge", "Ge", "Ge", "Ge", "Ge", "Ge", "Ge", "Ge", "Ge", "Ge", "Ge", "Ge", "Ge", "Ge", "Ge", "Ge", "Ge", "Ge", "Ge", "Ge", "Ge", "Ge", "Ge", "Ge", "Ge", "Ge", "Ge", "Ge", "Ge", "Ge", "Ge", "Ge", "Ge", "Ge", "Ge", "Ge", "Ge", "Ge"], "positions_A": [[7.652, 7.681, 0.745], [1.916, 0.026, 2.178], [1.909, 1.925, 3.601], [0.017, 1.922, 5.039], [7.68, 0.0, 6.434], [1.893, 7.678, 7.85], [1.914, 1.916, 9.308], [7.67, 1.918, 10.751], [7.682, 3.841, 0.726], [1.915, 3.814, 2.177], [1.911, 5.757, 3.601], [7.647, 5.761, 5.039], [7.654, 3.841, 6.452], [1.895, 3.845, 7.852], [1.914, 5.766, 9.307], [7.678, 5.763, 10.75], [3.872, 7.681, 0.748], [5.767, 7.657, 2.178], [5.771, 1.895, 3.572], [3.822, 1.922, 4.99], [3.841, 0.001, 6.434], [5.788, 0.004, 7.852], [5.768, 1.946, 9.279], [3.854, 1.918, 10.742], [3.841, 3.841, 0.728], [5.766, 3.867, 2.177], [5.772, 5.786, 3.574], [3.876, 5.761, 4.991], [3.872, 3.841, 6.451], [5.787, 3.837, 7.853], [5.768, 5.736, 9.278], [3.845, 5.763, 10.741], [7.652, 7.681, 12.207], [1.916, 0.026, 13.641], [1.909, 1.925, 15.063], [0.017, 1.922, 16.501], [7.682, 3.841, 12.188], [1.915, 3.814, 13.64], [1.911, 5.757, 15.063], [7.647, 5.761, 16.501], [3.872, 7.681, 12.21], [5.767, 7.657, 13.64], [5.771, 1.895, 15.035], [3.822, 1.922, 16.453], [3.841, 3.841, 12.19], [5.766, 3.867, 13.639], [5.772, 5.786, 15.036], [3.876, 5.761, 16.453], [0.0, 0.0, 17.92], [1.92, 0.0, 19.372], [1.92, 1.92, 20.825], [0.0, 1.92, 22.278], [0.0, 0.0, 23.73], [1.92, 0.0, 25.183], [1.92, 1.92, 26.635], [0.0, 1.92, 28.088], [0.0, 0.0, 29.541], [1.92, 0.0, 30.993], [1.92, 1.92, 32.446], [0.0, 1.92, 33.898], [0.0, 3.841, 17.92], [1.92, 3.841, 19.372], [1.92, 5.762, 20.825], [0.0, 5.762, 22.278], [0.0, 3.841, 23.73], [1.92, 3.841, 25.183], [1.92, 5.762, 26.635], [0.0, 5.762, 28.088], [0.0, 3.841, 29.541], [1.92, 3.841, 30.993], [1.92, 5.762, 32.446], [0.0, 5.762, 33.898], [3.841, 0.0, 17.92], [5.762, 0.0, 19.372], [5.762, 1.92, 20.825], [3.841, 1.92, 22.278], [3.841, 0.0, 23.73], [5.762, 0.0, 25.183], [5.762, 1.92, 26.635], [3.841, 1.92, 28.088], [3.841, 0.0, 29.541], [5.762, 0.0, 30.993], [5.762, 1.92, 32.446], [3.841, 1.92, 33.898], [3.841, 3.841, 17.92], [5.762, 3.841, 19.372], [5.762, 5.762, 20.825], [3.841, 5.762, 22.278], [3.841, 3.841, 23.73], [5.762, 3.841, 25.183], [5.762, 5.762, 26.635], [3.841, 5.762, 28.088], [3.841, 3.841, 29.541], [5.762, 3.841, 30.993], [5.762, 5.762, 32.446], [3.841, 5.762, 33.898]]}, "superlattice_after_relaxing": {"cell_A": [[7.682, 0.0, 0.0], [0.0, 7.682, 0.0], [0.0, 0.0, 34.625]], "symbols": ["Ge", "Ge", "Si", "Ge", "Si", "Ge", "Ge", "Ge", "Ge", "Ge", "Ge", "Ge", "Si", "Ge", "Ge", "Ge", "Ge", "Si", "Ge", "Ge", "Ge", "Ge", "Ge", "Ge", "Ge", "Ge", "Si", "Ge", "Ge", "Si", "Ge", "Ge", "Ge", "Ge", "Si", "Ge", "Ge", "Ge", "Ge", "Ge", "Ge", "Si", "Ge", "Ge", "Ge", "Ge", "Si", "Ge", "Ge", "Ge", "Ge", "Ge", "Ge", "Ge", "Ge", "Ge", "Ge", "Ge", "Ge", "Ge", "Ge", "Ge", "Ge", "Ge", "Ge", "Ge", "Ge", "Ge", "Ge", "Ge", "Ge", "Ge", "Ge", "Ge", "Ge", "Ge", "Ge", "Ge", "Ge", "Ge", "Ge", "Ge", "Ge", "Ge", "Ge", "Ge", "Ge", "Ge", "Ge", "Ge", "Ge", "Ge", "Ge", "Ge", "Ge", "Ge"], "positions_A": [[7.657, 7.681, 0.743], [1.913, 0.027, 2.185], [1.907, 1.926, 3.601], [0.016, 1.923, 5.038], [7.68, 0.001, 6.43], [1.892, 7.678, 7.845], [1.914, 1.916, 9.303], [7.67, 1.919, 10.749], [7.682, 3.84, 0.714], [1.912, 3.813, 2.174], [1.909, 5.756, 3.601], [7.646, 5.76, 5.038], [7.653, 3.841, 6.449], [1.895, 3.845, 7.848], [1.913, 5.766, 9.303], [7.677, 5.762, 10.748], [3.866, 7.681, 0.757], [5.769, 7.657, 2.174], [5.772, 1.895, 3.568], [3.822, 1.924, 4.986], [3.842, 0.001, 6.428], [5.789, 0.004, 7.847], [5.77, 1.948, 9.273], [3.855, 1.919, 10.734], [3.84, 3.84, 0.728], [5.769, 3.868, 2.171], [5.774, 5.786, 3.569], [3.877, 5.76, 4.986], [3.874, 3.841, 6.448], [5.789, 3.837, 7.849], [5.77, 5.735, 9.273], [3.847, 5.762, 10.734], [7.65, 7.681, 12.205], [1.922, 0.027, 13.627], [1.921, 1.917, 15.053], [0.022, 1.916, 16.468], [7.682, 3.841, 12.19], [1.921, 3.814, 13.638], [1.921, 5.764, 15.053], [7.65, 5.768, 16.469], [3.874, 7.681, 12.198], [5.762, 7.657, 13.635], [5.761, 1.894, 15.031], [3.819, 1.916, 16.465], [3.841, 3.841, 12.183], [5.761, 3.868, 13.637], [5.762, 5.788, 15.032], [3.874, 5.768, 16.465], [-0.001, 0.001, 17.929], [1.923, -0.005, 19.377], [1.921, 1.923, 20.821], [0.002, 1.922, 22.28], [0.001, 0.0, 23.733], [1.92, -0.0, 25.187], [1.92, 1.921, 26.639], [0.0, 1.921, 28.093], [-0.001, -0.0, 29.545], [1.922, 0.001, 30.996], [1.922, 1.913, 32.462], [-0.009, 1.913, 33.902], [-0.006, 3.842, 17.92], [1.923, 3.847, 19.367], [1.92, 5.76, 20.83], [-0.002, 5.761, 22.28], [0.0, 3.841, 23.734], [1.92, 3.841, 25.187], [1.92, 5.761, 26.639], [0.001, 5.761, 28.093], [0.001, 3.841, 29.549], [1.922, 3.839, 31.008], [1.922, 5.768, 32.453], [0.002, 5.768, 33.902], [3.841, 0.001, 17.925], [5.759, 0.006, 19.378], [5.761, 1.921, 20.833], [3.839, 1.921, 22.281], [3.84, 0.0, 23.733], [5.762, 0.0, 25.186], [5.761, 1.921, 26.64], [3.84, 1.921, 28.092], [3.841, -0.0, 29.543], [5.76, -0.002, 30.997], [5.759, 1.918, 32.446], [3.85, 1.913, 33.911], [3.847, 3.842, 17.916], [5.759, 3.836, 19.377], [5.761, 5.762, 20.825], [3.842, 5.761, 22.281], [3.84, 3.841, 23.734], [5.762, 3.841, 25.186], [5.761, 5.761, 26.64], [3.84, 5.761, 28.092], [3.839, 3.841, 29.547], [5.76, 3.842, 30.999], [5.759, 5.762, 32.455], [3.838, 5.768, 33.911]]}, "run_times": ["r²SCAN+rVV10 relaxation of a strained layer in VASP, 2 runs (4 to 32 atoms): 154 to 2,044 s each on 16 vCPUs (AMD EPYC, Intel Xeon).", "r²SCAN and HSE06 levels of a strained layer in VASP, 2 runs (4 to 32 atoms): 197 to 4,023 s each on 16 vCPUs (AMD EPYC).", "r²SCAN levels of a strained layer, without and with spin–orbit coupling, in VASP, 2 runs (4 to 32 atoms): 65 to 512 s each on 16 vCPUs (AMD EPYC, Intel Xeon).", "r²SCAN relaxation of the superlattice in VASP (96 atoms): 1,447 s on 60 vCPUs (AMD EPYC)."]}